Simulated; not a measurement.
{"series": "A molecule breaks one of a surface atom's bonds (the etchant: SF₄; the proton's relay: none; the atom's end groups: (OH); the atom's bonds to the solid: 3; the kind of bond: an end group's)", "what_changes": "the surface and its site", "about": "These values are gathered from the members' own records, and the series may have further members that aren't given here. A pair of members is compared in the methods that have both. The methods disagree on it if two put it in opposite orders, each by more than any stated margin, and it's otherwise too close to tell if one is within that margin. Signs are counted likewise. A percentage is null where the mean size is within the margin. Agreement between methods doesn't show that they're right.", "quantities": [{"quantity": "the barrier from the lowest earlier minimum on the surface to the saddle, in eV", "methods_and_checks": ["Plane-wave PAW DFT on slabs in the DFT code, with no zero-point terms. A learned potential proposed the structures, r²SCAN+rVV10 converged them, and any other method is a single point on those. Where 17 saddles from the same search were set against experiments, mostly for small molecules on silicon and metals, r²SCAN+rVV10's energy from the gas was off by 0.38 eV on average (70% of their mean size), and too low in 16. Against seven measured activation energies of eliminations from silanes, halodisilanes and germanes in the gas, r²SCAN+rVV10 with zero-point terms was off by 0.18 eV on average (8%), and missed our mark on the changes between like reactions (0.28 eV off, or about 100% of their mean size). On those molecules ωB97M-V (7%) and CCSD(T) (5%) met our marks. The highest step of one atom's removal didn't predict the measured activation energies of eight whole etches of Si and SiO₂, and missed our mark. Three of those, all by halogens or their atoms, had a stage for which no path to a stable product was found, and the other five were off by 0.8 eV on average (about 80%). RPBE has no dispersion term, so can put a state that dispersion binds, as it does a large adsorbed molecule, far too high. The methods' agreement is therefore also counted without it. A value “on a cluster” is a hybrid's on the slab, corrected to the named method on a cluster that is cut from it, and so isn't independent of that hybrid's."], "members": [{"member": "amorphous SiO₂ with 4.1 OH per nm²; site 1; (*O)₃Si(OH); bond to OH", "note": "Its own record lists a doubt.", "r²SCAN+rVV10": 1.12, "CCSD(T) on a cluster": 1.26, "HSE06-D3(BJ)": 1.32, "rev-vdW-DF2": 1.11, "RPBE": 1.5, "ωB97M-V": 1.18}, {"member": "α-cristobalite SiO₂(101) with 4.9 single silanols per nm²; site 1; (*O)₃Si(OH); bond to OH", "r²SCAN+rVV10": 0.89, "CCSD(T) on a cluster": 1.14, "HSE06-D3(BJ)": 1.04, "rev-vdW-DF2": 0.78, "RPBE": 1.08, "ωB97M-V": 1.02}], "agreement": {"margin": 0.03, "all methods but CCSD(T) on a cluster and RPBE": {"on_each_member's_sign": {"agree": 2, "disagree": 0}, "on_each_pair's_order": {"agree": 1, "disagree": 0}}, "all methods": {"on_each_member's_sign": {"agree": 2, "disagree": 0}, "on_each_pair's_order": {"agree": 1, "disagree": 0}}, "HSE06-D3(BJ) against r²SCAN+rVV10": {"on_each_member's_sign": {"agree": 2, "disagree": 0}, "on_each_pair's_order": {"agree": 1, "disagree": 0}, "mean_difference": 0.175, "mean_absolute_difference_as_percent_of_the_mean_size": 17.4, "mean_absolute_difference_in_changes_between_members_as_percent_of_their_mean_size": 21.7}, "rev-vdW-DF2 against r²SCAN+rVV10": {"on_each_member's_sign": {"agree": 2, "disagree": 0}, "on_each_pair's_order": {"agree": 1, "disagree": 0}, "mean_difference": -0.06, "mean_absolute_difference_as_percent_of_the_mean_size": 6.0, "mean_absolute_difference_in_changes_between_members_as_percent_of_their_mean_size": 43.5}, "ωB97M-V against r²SCAN+rVV10": {"on_each_member's_sign": {"agree": 2, "disagree": 0}, "on_each_pair's_order": {"agree": 1, "disagree": 0}, "mean_difference": 0.095, "mean_absolute_difference_as_percent_of_the_mean_size": 9.5, "mean_absolute_difference_in_changes_between_members_as_percent_of_their_mean_size": 30.4}, "CCSD(T) on a cluster against r²SCAN+rVV10": {"on_each_member's_sign": {"agree": 2, "disagree": 0}, "on_each_pair's_order": {"agree": 1, "disagree": 0}, "mean_difference": 0.195, "mean_absolute_difference_as_percent_of_the_mean_size": 19.4, "mean_absolute_difference_in_changes_between_members_as_percent_of_their_mean_size": 47.8}, "RPBE against r²SCAN+rVV10": {"on_each_member's_sign": {"agree": 2, "disagree": 0}, "on_each_pair's_order": {"agree": 1, "disagree": 0}, "mean_difference": 0.285, "mean_absolute_difference_as_percent_of_the_mean_size": 28.4, "mean_absolute_difference_in_changes_between_members_as_percent_of_their_mean_size": 82.6}}}, {"quantity": "the largest rise on the whole way from the reactants to the products, any desorption included, in eV", "methods_and_checks": ["Plane-wave PAW DFT on slabs in the DFT code, with no zero-point terms. A learned potential proposed the structures, r²SCAN+rVV10 converged them, and any other method is a single point on those. Where 17 saddles from the same search were set against experiments, mostly for small molecules on silicon and metals, r²SCAN+rVV10's energy from the gas was off by 0.38 eV on average (70% of their mean size), and too low in 16. Against seven measured activation energies of eliminations from silanes, halodisilanes and germanes in the gas, r²SCAN+rVV10 with zero-point terms was off by 0.18 eV on average (8%), and missed our mark on the changes between like reactions (0.28 eV off, or about 100% of their mean size). On those molecules ωB97M-V (7%) and CCSD(T) (5%) met our marks. The highest step of one atom's removal didn't predict the measured activation energies of eight whole etches of Si and SiO₂, and missed our mark. Three of those, all by halogens or their atoms, had a stage for which no path to a stable product was found, and the other five were off by 0.8 eV on average (about 80%). RPBE has no dispersion term, so can put a state that dispersion binds, as it does a large adsorbed molecule, far too high. The methods' agreement is therefore also counted without it. A value “on a cluster” is a hybrid's on the slab, corrected to the named method on a cluster that is cut from it, and so isn't independent of that hybrid's."], "members": [{"member": "amorphous SiO₂ with 4.1 OH per nm²; site 1; (*O)₃Si(OH); bond to OH", "note": "Its own record lists a doubt.", "r²SCAN+rVV10": 1.12, "CCSD(T) on a cluster": 1.26, "HSE06-D3(BJ)": 1.32, "rev-vdW-DF2": 1.11, "RPBE": 1.5, "ωB97M-V": 1.18}, {"member": "α-cristobalite SiO₂(101) with 4.9 single silanols per nm²; site 1; (*O)₃Si(OH); bond to OH", "r²SCAN+rVV10": 0.89, "CCSD(T) on a cluster": 1.14, "HSE06-D3(BJ)": 1.04, "rev-vdW-DF2": 0.78, "RPBE": 1.14, "ωB97M-V": 1.02}], "agreement": {"margin": 0.03, "all methods but CCSD(T) on a cluster and RPBE": {"on_each_member's_sign": {"agree": 2, "disagree": 0}, "on_each_pair's_order": {"agree": 1, "disagree": 0}}, "all methods": {"on_each_member's_sign": {"agree": 2, "disagree": 0}, "on_each_pair's_order": {"agree": 1, "disagree": 0}}, "HSE06-D3(BJ) against r²SCAN+rVV10": {"on_each_member's_sign": {"agree": 2, "disagree": 0}, "on_each_pair's_order": {"agree": 1, "disagree": 0}, "mean_difference": 0.175, "mean_absolute_difference_as_percent_of_the_mean_size": 17.4, "mean_absolute_difference_in_changes_between_members_as_percent_of_their_mean_size": 21.7}, "rev-vdW-DF2 against r²SCAN+rVV10": {"on_each_member's_sign": {"agree": 2, "disagree": 0}, "on_each_pair's_order": {"agree": 1, "disagree": 0}, "mean_difference": -0.06, "mean_absolute_difference_as_percent_of_the_mean_size": 6.0, "mean_absolute_difference_in_changes_between_members_as_percent_of_their_mean_size": 43.5}, "ωB97M-V against r²SCAN+rVV10": {"on_each_member's_sign": {"agree": 2, "disagree": 0}, "on_each_pair's_order": {"agree": 1, "disagree": 0}, "mean_difference": 0.095, "mean_absolute_difference_as_percent_of_the_mean_size": 9.5, "mean_absolute_difference_in_changes_between_members_as_percent_of_their_mean_size": 30.4}, "CCSD(T) on a cluster against r²SCAN+rVV10": {"on_each_member's_sign": {"agree": 2, "disagree": 0}, "on_each_pair's_order": {"agree": 1, "disagree": 0}, "mean_difference": 0.195, "mean_absolute_difference_as_percent_of_the_mean_size": 19.4, "mean_absolute_difference_in_changes_between_members_as_percent_of_their_mean_size": 47.8}, "RPBE against r²SCAN+rVV10": {"on_each_member's_sign": {"agree": 2, "disagree": 0}, "on_each_pair's_order": {"agree": 1, "disagree": 0}, "mean_difference": 0.315, "mean_absolute_difference_as_percent_of_the_mean_size": 31.3, "mean_absolute_difference_in_changes_between_members_as_percent_of_their_mean_size": 56.5}}}, {"quantity": "the saddle's energy from the gas, in eV", "methods_and_checks": ["Plane-wave PAW DFT on slabs in the DFT code, with no zero-point terms. A learned potential proposed the structures, r²SCAN+rVV10 converged them, and any other method is a single point on those. Where 17 saddles from the same search were set against experiments, mostly for small molecules on silicon and metals, r²SCAN+rVV10's energy from the gas was off by 0.38 eV on average (70% of their mean size), and too low in 16. Against seven measured activation energies of eliminations from silanes, halodisilanes and germanes in the gas, r²SCAN+rVV10 with zero-point terms was off by 0.18 eV on average (8%), and missed our mark on the changes between like reactions (0.28 eV off, or about 100% of their mean size). On those molecules ωB97M-V (7%) and CCSD(T) (5%) met our marks. The highest step of one atom's removal didn't predict the measured activation energies of eight whole etches of Si and SiO₂, and missed our mark. Three of those, all by halogens or their atoms, had a stage for which no path to a stable product was found, and the other five were off by 0.8 eV on average (about 80%). RPBE has no dispersion term, so can put a state that dispersion binds, as it does a large adsorbed molecule, far too high. The methods' agreement is therefore also counted without it. A value “on a cluster” is a hybrid's on the slab, corrected to the named method on a cluster that is cut from it, and so isn't independent of that hybrid's."], "members": [{"member": "amorphous SiO₂ with 4.1 OH per nm²; site 1; (*O)₃Si(OH); bond to OH", "note": "Its own record lists a doubt.", "r²SCAN+rVV10": 0.58, "CCSD(T) on a cluster": 0.82, "HSE06-D3(BJ)": 0.87, "rev-vdW-DF2": 0.65, "RPBE": 1.46, "ωB97M-V": 0.71}, {"member": "α-cristobalite SiO₂(101) with 4.9 single silanols per nm²; site 1; (*O)₃Si(OH); bond to OH", "r²SCAN+rVV10": 0.39, "CCSD(T) on a cluster": 0.69, "HSE06-D3(BJ)": 0.6, "rev-vdW-DF2": 0.4, "RPBE": 1.14, "ωB97M-V": 0.56}], "agreement": {"margin": 0.03, "all methods but CCSD(T) on a cluster and RPBE": {"on_each_member's_sign": {"agree": 2, "disagree": 0}, "on_each_pair's_order": {"agree": 1, "disagree": 0}}, "all methods": {"on_each_member's_sign": {"agree": 2, "disagree": 0}, "on_each_pair's_order": {"agree": 1, "disagree": 0}}, "HSE06-D3(BJ) against r²SCAN+rVV10": {"on_each_member's_sign": {"agree": 2, "disagree": 0}, "on_each_pair's_order": {"agree": 1, "disagree": 0}, "mean_difference": 0.25, "mean_absolute_difference_as_percent_of_the_mean_size": 51.5, "mean_absolute_difference_in_changes_between_members_as_percent_of_their_mean_size": 42.1}, "rev-vdW-DF2 against r²SCAN+rVV10": {"on_each_member's_sign": {"agree": 2, "disagree": 0}, "on_each_pair's_order": {"agree": 1, "disagree": 0}, "mean_difference": 0.04, "mean_absolute_difference_as_percent_of_the_mean_size": 8.2, "mean_absolute_difference_in_changes_between_members_as_percent_of_their_mean_size": 31.6}, "ωB97M-V against r²SCAN+rVV10": {"on_each_member's_sign": {"agree": 2, "disagree": 0}, "on_each_pair's_order": {"agree": 1, "disagree": 0}, "mean_difference": 0.15, "mean_absolute_difference_as_percent_of_the_mean_size": 30.9, "mean_absolute_difference_in_changes_between_members_as_percent_of_their_mean_size": 21.1}, "CCSD(T) on a cluster against r²SCAN+rVV10": {"on_each_member's_sign": {"agree": 2, "disagree": 0}, "on_each_pair's_order": {"agree": 1, "disagree": 0}, "mean_difference": 0.27, "mean_absolute_difference_as_percent_of_the_mean_size": 55.7, "mean_absolute_difference_in_changes_between_members_as_percent_of_their_mean_size": 31.6}, "RPBE against r²SCAN+rVV10": {"on_each_member's_sign": {"agree": 2, "disagree": 0}, "on_each_pair's_order": {"agree": 1, "disagree": 0}, "mean_difference": 0.815, "mean_absolute_difference_as_percent_of_the_mean_size": 168.0, "mean_absolute_difference_in_changes_between_members_as_percent_of_their_mean_size": 68.4}}}, {"quantity": "the adsorption energy, in eV", "methods_and_checks": ["Plane-wave PAW DFT on slabs in the DFT code, with no zero-point terms. A learned potential proposed the structures, r²SCAN+rVV10 converged them, and any other method is a single point on those. Where 17 saddles from the same search were set against experiments, mostly for small molecules on silicon and metals, r²SCAN+rVV10's energy from the gas was off by 0.38 eV on average (70% of their mean size), and too low in 16. Against seven measured activation energies of eliminations from silanes, halodisilanes and germanes in the gas, r²SCAN+rVV10 with zero-point terms was off by 0.18 eV on average (8%), and missed our mark on the changes between like reactions (0.28 eV off, or about 100% of their mean size). On those molecules ωB97M-V (7%) and CCSD(T) (5%) met our marks. The highest step of one atom's removal didn't predict the measured activation energies of eight whole etches of Si and SiO₂, and missed our mark. Three of those, all by halogens or their atoms, had a stage for which no path to a stable product was found, and the other five were off by 0.8 eV on average (about 80%). RPBE has no dispersion term, so can put a state that dispersion binds, as it does a large adsorbed molecule, far too high. The methods' agreement is therefore also counted without it. A value “on a cluster” is a hybrid's on the slab, corrected to the named method on a cluster that is cut from it, and so isn't independent of that hybrid's."], "members": [{"member": "amorphous SiO₂ with 4.1 OH per nm²; site 1; (*O)₃Si(OH); bond to OH", "note": "Its own record lists a doubt.", "r²SCAN+rVV10": -0.54, "CCSD(T) on a cluster": -0.44, "HSE06-D3(BJ)": -0.44, "rev-vdW-DF2": -0.46, "RPBE": -0.04, "ωB97M-V": -0.47}, {"member": "α-cristobalite SiO₂(101) with 4.9 single silanols per nm²; site 1; (*O)₃Si(OH); bond to OH", "r²SCAN+rVV10": -0.5, "CCSD(T) on a cluster": -0.45, "HSE06-D3(BJ)": -0.44, "rev-vdW-DF2": -0.38, "RPBE": 0.05, "ωB97M-V": -0.47}], "agreement": {"margin": 0.03, "all methods but CCSD(T) on a cluster and RPBE": {"on_each_member's_sign": {"agree": 2, "disagree": 0}, "on_each_pair's_order": {"agree": 0, "disagree": 0, "too_close_to_tell": 1}}, "all methods": {"on_each_member's_sign": {"agree": 1, "disagree": 1}, "on_each_pair's_order": {"agree": 0, "disagree": 0, "too_close_to_tell": 1}}, "HSE06-D3(BJ) against r²SCAN+rVV10": {"on_each_member's_sign": {"agree": 2, "disagree": 0}, "on_each_pair's_order": {"agree": 0, "disagree": 0, "too_close_to_tell": 1}, "mean_difference": 0.08, "mean_absolute_difference_as_percent_of_the_mean_size": 15.4, "mean_absolute_difference_in_changes_between_members_as_percent_of_their_mean_size": 100.0}, "rev-vdW-DF2 against r²SCAN+rVV10": {"on_each_member's_sign": {"agree": 2, "disagree": 0}, "on_each_pair's_order": {"agree": 1, "disagree": 0}, "mean_difference": 0.1, "mean_absolute_difference_as_percent_of_the_mean_size": 19.2, "mean_absolute_difference_in_changes_between_members_as_percent_of_their_mean_size": 100.0}, "ωB97M-V against r²SCAN+rVV10": {"on_each_member's_sign": {"agree": 2, "disagree": 0}, "on_each_pair's_order": {"agree": 0, "disagree": 0, "too_close_to_tell": 1}, "mean_difference": 0.05, "mean_absolute_difference_as_percent_of_the_mean_size": 9.6, "mean_absolute_difference_in_changes_between_members_as_percent_of_their_mean_size": 100.0}, "CCSD(T) on a cluster against r²SCAN+rVV10": {"on_each_member's_sign": {"agree": 2, "disagree": 0}, "on_each_pair's_order": {"agree": 0, "disagree": 0, "too_close_to_tell": 1}, "mean_difference": 0.075, "mean_absolute_difference_as_percent_of_the_mean_size": 14.4, "mean_absolute_difference_in_changes_between_members_as_percent_of_their_mean_size": 125.0}, "RPBE against r²SCAN+rVV10": {"on_each_member's_sign": {"agree": 1, "disagree": 1}, "on_each_pair's_order": {"agree": 1, "disagree": 0}, "mean_difference": 0.525, "mean_absolute_difference_as_percent_of_the_mean_size": 101.0, "mean_absolute_difference_in_changes_between_members_as_percent_of_their_mean_size": 125.0}}}, {"quantity": "the reaction energy, in eV", "methods_and_checks": ["Plane-wave PAW DFT on slabs in the DFT code, with no zero-point terms. A learned potential proposed the structures, r²SCAN+rVV10 converged them, and any other method is a single point on those. Where 17 saddles from the same search were set against experiments, mostly for small molecules on silicon and metals, r²SCAN+rVV10's energy from the gas was off by 0.38 eV on average (70% of their mean size), and too low in 16. Against seven measured activation energies of eliminations from silanes, halodisilanes and germanes in the gas, r²SCAN+rVV10 with zero-point terms was off by 0.18 eV on average (8%), and missed our mark on the changes between like reactions (0.28 eV off, or about 100% of their mean size). On those molecules ωB97M-V (7%) and CCSD(T) (5%) met our marks. The highest step of one atom's removal didn't predict the measured activation energies of eight whole etches of Si and SiO₂, and missed our mark. Three of those, all by halogens or their atoms, had a stage for which no path to a stable product was found, and the other five were off by 0.8 eV on average (about 80%). RPBE has no dispersion term, so can put a state that dispersion binds, as it does a large adsorbed molecule, far too high. The methods' agreement is therefore also counted without it. A value “on a cluster” is a hybrid's on the slab, corrected to the named method on a cluster that is cut from it, and so isn't independent of that hybrid's."], "members": [{"member": "amorphous SiO₂ with 4.1 OH per nm²; site 1; (*O)₃Si(OH); bond to OH", "note": "Its own record lists a doubt. It's to the lowest product found. The path's own is -0.38 eV in r²SCAN+rVV10.", "r²SCAN+rVV10": -0.57, "CCSD(T) on a cluster": -0.63, "HSE06-D3(BJ)": -0.55, "rev-vdW-DF2": -0.54, "RPBE": -0.58, "ωB97M-V": -0.56}, {"member": "α-cristobalite SiO₂(101) with 4.9 single silanols per nm²; site 1; (*O)₃Si(OH); bond to OH", "note": "It's to the lowest product found. The path's own is -0.51 eV in r²SCAN+rVV10.", "r²SCAN+rVV10": -0.61, "CCSD(T) on a cluster": -0.65, "HSE06-D3(BJ)": -0.62, "rev-vdW-DF2": -0.59, "RPBE": -0.68, "ωB97M-V": -0.59}], "agreement": {"margin": 0.03, "all methods but CCSD(T) on a cluster and RPBE": {"on_each_member's_sign": {"agree": 2, "disagree": 0}, "on_each_pair's_order": {"agree": 0, "disagree": 0, "too_close_to_tell": 1}}, "all methods": {"on_each_member's_sign": {"agree": 2, "disagree": 0}, "on_each_pair's_order": {"agree": 0, "disagree": 0, "too_close_to_tell": 1}}, "HSE06-D3(BJ) against r²SCAN+rVV10": {"on_each_member's_sign": {"agree": 2, "disagree": 0}, "on_each_pair's_order": {"agree": 1, "disagree": 0}, "mean_difference": 0.005, "mean_absolute_difference_as_percent_of_the_mean_size": 2.5, "mean_absolute_difference_in_changes_between_members_as_percent_of_their_mean_size": 75.0}, "rev-vdW-DF2 against r²SCAN+rVV10": {"on_each_member's_sign": {"agree": 2, "disagree": 0}, "on_each_pair's_order": {"agree": 1, "disagree": 0}, "mean_difference": 0.025, "mean_absolute_difference_as_percent_of_the_mean_size": 4.2, "mean_absolute_difference_in_changes_between_members_as_percent_of_their_mean_size": 25.0}, "ωB97M-V against r²SCAN+rVV10": {"on_each_member's_sign": {"agree": 2, "disagree": 0}, "on_each_pair's_order": {"agree": 0, "disagree": 0, "too_close_to_tell": 1}, "mean_difference": 0.015, "mean_absolute_difference_as_percent_of_the_mean_size": 2.5, "mean_absolute_difference_in_changes_between_members_as_percent_of_their_mean_size": 25.0}, "CCSD(T) on a cluster against r²SCAN+rVV10": {"on_each_member's_sign": {"agree": 2, "disagree": 0}, "on_each_pair's_order": {"agree": 0, "disagree": 0, "too_close_to_tell": 1}, "mean_difference": -0.05, "mean_absolute_difference_as_percent_of_the_mean_size": 8.5, "mean_absolute_difference_in_changes_between_members_as_percent_of_their_mean_size": 50.0}, "RPBE against r²SCAN+rVV10": {"on_each_member's_sign": {"agree": 2, "disagree": 0}, "on_each_pair's_order": {"agree": 1, "disagree": 0}, "mean_difference": -0.04, "mean_absolute_difference_as_percent_of_the_mean_size": 6.8, "mean_absolute_difference_in_changes_between_members_as_percent_of_their_mean_size": 150.0}}}]}